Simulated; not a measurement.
{"material": "Al₃Sc(111) on Zr-ended Zr₂SnC(0001) (211 MAX structure)", "family": "metal films on conducting carbides and nitrides", "design": {"metal": "Al3Sc(111)", "substrate": "Zr2SnC(0001):Zr"}, "interface": "Al₃Sc(111) on Zr-ended Zr₂SnC(0001) (211 MAX structure)", "metal_structure": "L1₂", "model": "A clean film on a clean face, at 0 K. It is strained to a common cell with at least six of its atoms to a layer, and never to a smaller one or a multiple of that, even where the two lattices match, so it usually meets the face at many different sites. The work of adhesion is the work to part them, or twice the metal's surface energy if that is less. The contact angle follows from it by the Young–Dupré equation.", "method": "r²SCAN+rVV10 with PAW at 450 eV, in the DFT code. The learned potential PET-MAD searched for the face's reconstruction and the film's placing, and DFT relaxed the lowest that it found, with the ceramic's lower half held and the film's outer layers rigid. There is no dipole correction. Each material's crystal and surface energy, and an insulator's band edges, were calculated once beforehand, and aren't among this design's timed runs.", "check_against_measurements": {"summary": "The work of adhesion was compared with published wetting, mostly read at second hand (Samsonov 1980, Xiao 1996, Nicholas 1998, Frage 2002, and others). Nearly all is of liquid drops, whose works were divided by 0.78, the median ratio of the liquids' measured tensions to the calculated surface energies. Only six pairs on these crystals were scored, too few for a verdict. Changes between Ag, Cu, Co and Ni on TiN were 0.89 J/m² off, against 1.68 for predicting none. The one change of substrate was 2.7 J/m² off, against a single doubtful angle for Co on ZrN, so the least change is supported only for a change of metal. On TiN and TiC, Ag, Cu, Co and Sn came out 0.5 to 1.2 J/m² too high. Pairs that reacted in the laboratory or were disputed were left out, though some are allowed here, such as Co on TiC. The angle was not scored, and the height is unchecked. Those six are all on the rock salt structure. Two that were found later, Cu on Mo₂C and Ag on Ti₂SnC, were missed by 0.1 and 0.2 J/m². The second was calculated to wet fully, so its value is just twice silver's surface energy. The other structures are unchecked, as are films of Sb, Bi and compounds.", "properties": {"work of adhesion": {"bar": "missed, with an error in a change of 1.30 J/m² where at most 0.45 was allowed, on 4 independent changes where 8 were needed", "least_change_taken_as_resolved": "1.5 J/m²"}}}, "warnings": ["This face's ending names its highest atoms, or an ionic crystal's highest cation, which needn't make up its whole outer plane.", "The film is perfectly ordered, and none of its elements is let gather at a face. Its contact angle is only formal."], "caution": "Some of these results are doubtful; see the notes after them.", "work_of_adhesion_J_per_m2": 3.0, "work_to_part_J_per_m2": 3.31, "work_to_part_before_sides_relax_J_per_m2": 3.49, "work_to_part_by_PET_MAD_J_per_m2": 2.94, "given_back_as_sides_relax_J_per_m2": {"film": 0.14, "ceramic": 0.04}, "contact_angle_degrees": 0, "metal_surface_energy_J_per_m2": 1.5, "ceramic_surface_energy_mean_of_both_faces_J_per_m2": 2.14, "first_layer_above_highest_ceramic_atom_angstrom": 2.51, "first_layer_to_nearest_ceramic_atom": {"Al–Sn": {"least_angstrom": 7.5, "mean_angstrom": 7.56, "film_atoms": 12, "film_atoms_near_the_least": 12, "near_means_within_angstrom": 0.35}, "Al–Zr": {"least_angstrom": 2.82, "mean_angstrom": 2.91, "film_atoms": 12, "film_atoms_near_the_least": 12, "near_means_within_angstrom": 0.35}, "Al–C": {"least_angstrom": 3.75, "mean_angstrom": 3.95, "film_atoms": 12, "film_atoms_near_the_least": 12, "near_means_within_angstrom": 0.35}, "Sc–Sn": {"least_angstrom": 7.68, "mean_angstrom": 7.76, "film_atoms": 4, "film_atoms_near_the_least": 4, "near_means_within_angstrom": 0.35}, "Sc–Zr": {"least_angstrom": 2.86, "mean_angstrom": 3.1, "film_atoms": 4, "film_atoms_near_the_least": 4, "near_means_within_angstrom": 0.35}, "Sc–C": {"least_angstrom": 4.08, "mean_angstrom": 4.19, "film_atoms": 4, "film_atoms_near_the_least": 4, "near_means_within_angstrom": 0.35}}, "in_the_top_angstrom_of_a_cell_of_the_bare_face": "1 Zr", "area_angstrom2": 127.5, "film_principal_strains": [0.0517, 0.0517], "angle_as_laid_between_film_shortest_in_plane_bond_and_face_shortest_repeat_degrees": 13.9, "k_mesh": [3, 3, 1], "crystals": ["Zr₂SnC is indexed in P63/mmc, with a = 3.366 Å, c = 14.620 Å, as DFT relaxed it. It started from the Materials Project's entry mp-4613, which PET-MAD relaxed first.", "Al₃Sc is indexed in Pm-3m, with a = 4.079 Å, as DFT relaxed it. It started from the Materials Project's entry mp-2121, which PET-MAD relaxed first."], "structure_relaxed_by_PET_MAD": {"cell_angstrom": [[3.366, -11.658, 0.0], [11.779, -2.915, 0.0], [0.0, 0.0, 33.032]], "elements": ["Sn", "Sn", "Sn", "Sn", "Sn", "Sn", "Sn", "Sn", "Sn", "Sn", "Sn", "Sn", "Sn", "Zr", "Zr", "Zr", "Zr", "Zr", "Zr", "Zr", "Zr", "Zr", "Zr", "Zr", "Zr", "Zr", "C", "C", "C", "C", "C", "C", "C", "C", "C", "C", "C", "C", "C", "Zr", "Zr", "Zr", "Zr", "Zr", "Zr", "Zr", "Zr", "Zr", "Zr", "Zr", "Zr", "Zr", "Sn", "Sn", "Sn", "Sn", "Sn", "Sn", "Sn", "Sn", "Sn", "Sn", "Sn", "Sn", "Sn", "Zr", "Zr", "Zr", "Zr", "Zr", "Zr", "Zr", "Zr", "Zr", "Zr", "Zr", "Zr", "Zr", "C", "C", "C", "C", "C", "C", "C", "C", "C", "C", "C", "C", "C", "Zr", "Zr", "Zr", "Zr", "Zr", "Zr", "Zr", "Zr", "Zr", "Zr", "Zr", "Zr", "Zr", "Al", "Al", "Al", "Al", "Al", "Al", "Al", "Al", "Al", "Al", "Al", "Al", "Sc", "Sc", "Sc", "Sc", "Al", "Al", "Al", "Al", "Al", "Al", "Al", "Al", "Al", "Al", "Al", "Al", "Sc", "Sc", "Sc", "Sc", "Al", "Al", "Al", "Al", "Al", "Al", "Al", "Al", "Al", "Al", "Al", "Al", "Sc", "Sc", "Sc", "Sc", "Al", "Al", "Al", "Al", "Al", "Al", "Al", "Al", "Al", "Al", "Al", "Al", "Sc", "Sc", "Sc", "Sc"], "positions_angstrom": [[10.096, -9.714, 5.5], [6.731, -9.714, 5.5], [3.365, -9.714, 5.5], [8.414, -6.799, 5.5], [5.048, -6.799, 5.5], [13.462, -9.714, 5.5], [6.731, -3.885, 5.5], [3.365, -3.885, 5.5], [11.779, -6.799, 5.5], [8.414, -12.629, 5.5], [1.682, -0.97, 5.5], [10.096, -3.885, 5.5], [11.779, -12.629, 5.5], [11.78, -10.687, 8.073], [8.414, -10.687, 8.073], [5.048, -10.687, 8.073], [10.097, -7.773, 8.073], [6.731, -7.773, 8.073], [3.366, -7.773, 8.073], [8.414, -4.858, 8.073], [5.048, -4.858, 8.073], [1.683, -4.858, 8.073], [6.731, -1.944, 8.073], [3.366, -1.944, 8.073], [11.78, -4.858, 8.073], [13.462, -13.602, 8.073], [13.462, -11.658, 9.316], [10.096, -11.658, 9.316], [6.731, -11.658, 9.316], [11.779, -8.744, 9.316], [8.414, -8.744, 9.316], [5.048, -8.744, 9.316], [10.096, -5.829, 9.316], [6.731, -5.829, 9.316], [3.365, -5.829, 9.316], [8.414, -2.914, 9.316], [5.048, -2.914, 9.316], [1.683, -2.914, 9.316], [-0.0, 0.0, 9.316], [10.097, -9.715, 10.563], [6.731, -9.715, 10.563], [3.366, -9.715, 10.563], [8.414, -6.801, 10.563], [5.048, -6.801, 10.563], [13.462, -9.715, 10.563], [6.731, -3.886, 10.563], [3.366, -3.886, 10.563], [11.779, -6.801, 10.563], [8.414, -12.63, 10.563], [1.683, -0.972, 10.563], [10.097, -3.886, 10.563], [11.779, -12.63, 10.563], [11.795, -10.683, 12.986], [8.421, -10.694, 12.989], [5.055, -10.713, 12.988], [10.118, -7.779, 12.984], [6.737, -7.791, 12.984], [3.388, -7.792, 12.987], [8.412, -4.859, 12.984], [5.058, -4.864, 12.991], [1.709, -4.864, 12.99], [6.726, -1.942, 12.988], [3.374, -1.954, 12.995], [11.787, -4.873, 12.99], [13.458, -13.617, 12.985], [10.095, -9.712, 15.415], [6.712, -9.727, 15.425], [3.368, -9.735, 15.408], [8.419, -6.802, 15.405], [5.064, -6.795, 15.419], [13.489, -9.711, 15.412], [6.731, -3.86, 15.431], [3.39, -3.894, 15.443], [11.808, -6.818, 15.431], [8.414, -12.608, 15.437], [1.667, -0.986, 15.436], [10.098, -3.901, 15.415], [11.768, -12.621, 15.405], [13.47, -11.664, 16.624], [10.082, -11.63, 16.654], [6.707, -11.646, 16.668], [11.807, -8.756, 16.636], [8.403, -8.743, 16.62], [5.041, -8.76, 16.634], [10.103, -5.855, 16.625], [6.752, -5.818, 16.624], [3.414, -5.832, 16.663], [8.412, -2.9, 16.631], [5.067, -2.894, 16.678], [1.692, -2.946, 16.678], [11.761, -2.955, 16.658], [11.797, -10.69, 17.888], [8.368, -10.626, 17.96], [4.968, -10.695, 17.95], [10.091, -7.804, 17.897], [6.731, -7.75, 17.894], [3.382, -7.79, 17.899], [8.438, -4.86, 17.901], [5.138, -4.836, 17.969], [1.742, -4.932, 17.958], [6.765, -1.873, 17.958], [3.359, -1.923, 17.829], [11.749, -4.945, 17.958], [13.447, -13.602, 17.884], [10.026, -6.309, 20.394], [15.568, -7.948, 20.506], [11.872, -12.385, 20.339], [18.017, -13.643, 20.479], [8.101, -8.515, 20.378], [13.678, -10.014, 20.354], [9.686, -14.72, 20.479], [15.8, -15.488, 20.521], [7.15, -5.778, 20.376], [12.822, -6.91, 20.51], [9.094, -11.857, 20.486], [14.857, -12.8, 20.352], [10.862, -9.352, 20.614], [16.84, -10.703, 20.614], [12.763, -15.152, 20.614], [18.565, -16.67, 20.693], [12.636, -8.791, 22.798], [6.817, -7.379, 22.809], [14.405, -14.582, 22.84], [8.503, -13.266, 22.862], [10.578, -11.114, 22.828], [16.473, -12.509, 22.792], [8.821, -5.229, 22.807], [14.66, -6.681, 22.868], [9.672, -8.033, 22.812], [15.492, -9.553, 22.834], [11.348, -13.956, 22.794], [17.317, -15.318, 22.856], [13.482, -11.754, 22.831], [7.728, -10.306, 22.837], [11.758, -5.796, 22.855], [5.826, -4.553, 22.835], [9.282, -9.806, 25.177], [15.171, -11.264, 25.177], [10.964, -15.636, 25.177], [16.854, -17.093, 25.177], [11.385, -7.62, 25.177], [17.275, -9.078, 25.177], [13.068, -13.45, 25.177], [18.957, -14.907, 25.177], [12.226, -10.535, 25.177], [18.116, -11.992, 25.177], [13.909, -16.364, 25.177], [19.799, -17.822, 25.177], [8.44, -6.892, 25.177], [14.33, -8.349, 25.177], [10.123, -12.721, 25.177], [16.013, -14.178, 25.177], [10.123, -6.406, 27.532], [16.013, -7.863, 27.532], [11.806, -12.235, 27.532], [17.695, -13.692, 27.532], [8.02, -8.592, 27.532], [13.909, -10.049, 27.532], [9.702, -14.421, 27.532], [15.592, -15.878, 27.532], [7.178, -5.677, 27.532], [13.068, -7.135, 27.532], [8.861, -11.506, 27.532], [14.75, -12.964, 27.532], [10.964, -9.321, 27.532], [16.854, -10.778, 27.532], [12.647, -15.15, 27.532], [18.537, -16.607, 27.532]]}, "structure_relaxed_by_DFT": {"cell_angstrom": [[3.366, -11.658, 0.0], [11.779, -2.915, 0.0], [0.0, 0.0, 33.032]], "elements": ["Sn", "Sn", "Sn", "Sn", "Sn", "Sn", "Sn", "Sn", "Sn", "Sn", "Sn", "Sn", "Sn", "Zr", "Zr", "Zr", "Zr", "Zr", "Zr", "Zr", "Zr", "Zr", "Zr", "Zr", "Zr", "Zr", "C", "C", "C", "C", "C", "C", "C", "C", "C", "C", "C", "C", "C", "Zr", "Zr", "Zr", "Zr", "Zr", "Zr", "Zr", "Zr", "Zr", "Zr", "Zr", "Zr", "Zr", "Sn", "Sn", "Sn", "Sn", "Sn", "Sn", "Sn", "Sn", "Sn", "Sn", "Sn", "Sn", "Sn", "Zr", "Zr", "Zr", "Zr", "Zr", "Zr", "Zr", "Zr", "Zr", "Zr", "Zr", "Zr", "Zr", "C", "C", "C", "C", "C", "C", "C", "C", "C", "C", "C", "C", "C", "Zr", "Zr", "Zr", "Zr", "Zr", "Zr", "Zr", "Zr", "Zr", "Zr", "Zr", "Zr", "Zr", "Al", "Al", "Al", "Al", "Al", "Al", "Al", "Al", "Al", "Al", "Al", "Al", "Sc", "Sc", "Sc", "Sc", "Al", "Al", "Al", "Al", "Al", "Al", "Al", "Al", "Al", "Al", "Al", "Al", "Sc", "Sc", "Sc", "Sc", "Al", "Al", "Al", "Al", "Al", "Al", "Al", "Al", "Al", "Al", "Al", "Al", "Sc", "Sc", "Sc", "Sc", "Al", "Al", "Al", "Al", "Al", "Al", "Al", "Al", "Al", "Al", "Al", "Al", "Sc", "Sc", "Sc", "Sc"], "positions_angstrom": [[10.096, -9.714, 5.5], [6.731, -9.714, 5.5], [3.365, -9.714, 5.5], [8.414, -6.799, 5.5], [5.048, -6.799, 5.5], [13.462, -9.714, 5.5], [6.731, -3.885, 5.5], [3.365, -3.885, 5.5], [11.779, -6.799, 5.5], [8.414, -12.629, 5.5], [1.682, -0.97, 5.5], [10.096, -3.885, 5.5], [11.779, -12.629, 5.5], [11.78, -10.687, 8.073], [8.414, -10.687, 8.073], [5.048, -10.687, 8.073], [10.097, -7.773, 8.073], [6.731, -7.773, 8.073], [3.366, -7.773, 8.073], [8.414, -4.858, 8.073], [5.048, -4.858, 8.073], [1.683, -4.858, 8.073], [6.731, -1.944, 8.073], [3.366, -1.944, 8.073], [11.78, -4.858, 8.073], [13.462, -13.602, 8.073], [13.462, -11.658, 9.316], [10.096, -11.658, 9.316], [6.731, -11.658, 9.316], [11.779, -8.744, 9.316], [8.414, -8.744, 9.316], [5.048, -8.744, 9.316], [10.096, -5.829, 9.316], [6.731, -5.829, 9.316], [3.365, -5.829, 9.316], [8.414, -2.914, 9.316], [5.048, -2.914, 9.316], [1.683, -2.914, 9.316], [-0.0, 0.0, 9.316], [10.097, -9.715, 10.563], [6.731, -9.715, 10.563], [3.366, -9.715, 10.563], [8.414, -6.801, 10.563], [5.048, -6.801, 10.563], [13.462, -9.715, 10.563], [6.731, -3.886, 10.563], [3.366, -3.886, 10.563], [11.779, -6.801, 10.563], [8.414, -12.63, 10.563], [1.683, -0.972, 10.563], [10.097, -3.886, 10.563], [11.779, -12.63, 10.563], [11.784, -10.67, 12.968], [8.405, -10.688, 12.97], [5.04, -10.704, 12.972], [10.094, -7.766, 12.968], [6.728, -7.775, 12.968], [3.367, -7.787, 12.968], [8.404, -4.854, 12.968], [5.04, -4.851, 12.97], [1.694, -4.848, 12.972], [6.709, -1.93, 12.972], [3.358, -1.939, 12.982], [11.779, -4.856, 12.972], [13.437, -13.6, 12.968], [10.091, -9.723, 15.388], [6.718, -9.743, 15.399], [3.365, -9.751, 15.38], [8.419, -6.814, 15.38], [5.063, -6.809, 15.387], [13.489, -9.723, 15.38], [6.73, -3.877, 15.398], [3.392, -3.906, 15.407], [11.805, -6.823, 15.4], [8.412, -12.618, 15.406], [1.666, -1.0, 15.408], [10.098, -3.912, 15.388], [11.764, -12.628, 15.379], [13.468, -11.674, 16.606], [10.074, -11.635, 16.636], [6.71, -11.658, 16.656], [11.806, -8.76, 16.615], [8.395, -8.753, 16.607], [5.044, -8.776, 16.613], [10.106, -5.87, 16.61], [6.752, -5.824, 16.605], [3.42, -5.838, 16.637], [8.402, -2.91, 16.613], [5.071, -2.911, 16.653], [1.688, -2.956, 16.656], [11.76, -2.971, 16.638], [11.792, -10.686, 17.85], [8.372, -10.634, 17.939], [4.964, -10.712, 17.923], [10.094, -7.82, 17.859], [6.72, -7.765, 17.855], [3.388, -7.803, 17.851], [8.444, -4.866, 17.86], [5.139, -4.862, 17.932], [1.744, -4.943, 17.915], [6.762, -1.878, 17.922], [3.366, -1.948, 17.811], [11.744, -4.948, 17.934], [13.44, -13.624, 17.847], [10.023, -6.271, 20.352], [15.563, -7.925, 20.489], [11.877, -12.372, 20.282], [17.974, -13.594, 20.476], [8.131, -8.524, 20.342], [13.689, -10.01, 20.289], [9.678, -14.696, 20.462], [15.779, -15.454, 20.504], [7.132, -5.788, 20.338], [12.816, -6.932, 20.48], [9.107, -11.843, 20.482], [14.846, -12.779, 20.291], [10.885, -9.35, 20.581], [16.83, -10.702, 20.576], [12.745, -15.125, 20.58], [18.544, -16.626, 20.664], [12.634, -8.789, 22.795], [6.815, -7.376, 22.798], [14.375, -14.578, 22.84], [8.481, -13.266, 22.851], [10.578, -11.082, 22.83], [16.464, -12.479, 22.798], [8.827, -5.216, 22.797], [14.675, -6.644, 22.858], [9.677, -8.037, 22.806], [15.513, -9.551, 22.834], [11.364, -13.947, 22.797], [17.323, -15.321, 22.852], [13.487, -11.737, 22.765], [7.733, -10.304, 22.782], [11.761, -5.778, 22.793], [5.825, -4.553, 22.779], [9.282, -9.798, 25.15], [15.172, -11.256, 25.15], [10.965, -15.628, 25.15], [16.855, -17.085, 25.15], [11.386, -7.612, 25.15], [17.275, -9.07, 25.15], [13.068, -13.442, 25.15], [18.958, -14.899, 25.15], [12.227, -10.527, 25.15], [18.117, -11.984, 25.15], [13.91, -16.356, 25.15], [19.8, -17.814, 25.15], [8.441, -6.884, 25.15], [14.33, -8.341, 25.15], [10.124, -12.713, 25.15], [16.013, -14.17, 25.15], [10.124, -6.398, 27.505], [16.013, -7.855, 27.505], [11.806, -12.227, 27.505], [17.696, -13.684, 27.505], [8.02, -8.584, 27.505], [13.91, -10.041, 27.505], [9.703, -14.413, 27.505], [15.593, -15.87, 27.505], [7.179, -5.669, 27.505], [13.068, -7.127, 27.505], [8.862, -11.498, 27.505], [14.751, -12.956, 27.505], [10.965, -9.313, 27.505], [16.855, -10.77, 27.505], [12.648, -15.142, 27.505], [18.537, -16.599, 27.505]]}, "work_of_adhesion_is_capped": "The calculated work to part is larger than the metal's own work of cohesion, so the work of adhesion is the latter. The work to part is the interface's, and a margin of under about 0.1 J/m² doesn't settle which would break first.", "notes_on_the_results": {"known_limit": "The work to part is the strained film's, while the metal's surface energy is the unstrained one. The contact angle, the cap on the work of adhesion and any interface energy therefore mix the two, and may be biased where the strain changes the film's area by over 5%, as it does in this cell. The size of that bias wasn't calculated. "}, "run_times": ["search of a film's placings with PET-MAD (168 atoms): 94 s on 16 vCPUs (AMD EPYC).", "r²SCAN+rVV10 relaxation of a slab (168 atoms): 226 s on 60 vCPUs (Intel Xeon).", "r²SCAN+rVV10 relaxation of a slab, 4 runs (64 to 104 atoms): 51 to 451 s each on 16 vCPUs (AMD EPYC, Intel Xeon)."]}